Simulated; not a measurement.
{"formula": "La3YO6", "space_group": "R-3", "property": "point defect", "of": {"defect": "O vacancy", "site": ["O", "18f", 0.0303, 0.2121, 0.4056]}, "method": {"name": "HSE06 supercell at one k-point, with the atoms held where r²SCAN left them after a search in PBEsol, and corrected for its size", "program": "VASP 6.6.1, with our DFT code for the band gap and the permittivities, and pydefect 0.10.1 for the correction", "known_error": "Seven anion vacancies' levels were 0.5 eV from measured ones on average."}, "notes": ["The remaining notes are on the crystal's structure and ground state.", "The gap in r²SCAN is typically 20 to 30% too narrow, by our tests."], "caution": "Some of these results are doubtful; see the notes after them.", "structure": {"cell": {"a": 10.145, "c": 11.787}, "sites": [["La", "18f", 0.0384, 0.2661, 0.2089], ["Y", "3a", 0, 0, 0], ["Y", "3b", 0, 0, 0.5], ["O", "18f", 0.0274, 0.1845, 0.8776], ["O", "18f", 0.0303, 0.2121, 0.4056]], "relaxed_in": "r²SCAN", "starting_structure": "a calculated one from the Alexandria database"}, "values": {"host_band_gap_eV": 5.38, "stable_charges": [2, 1, 0], "further_charges_may_be_stable": true, "transition_levels": [{"charges": "+2/+1", "above_valence_band_eV": 3.0, "below_conduction_band_eV": 2.39}, {"charges": "+1/0", "above_valence_band_eV": 4.16, "below_conduction_band_eV": 1.22}]}, "ground_state": {"method": "r²SCAN", "program": "our DFT code", "energy_above_hull_meV_per_atom": 4, "magnetic_order": "none"}, "notes_on_the_results": {"notes": ["Charges from +2 to 0 were calculated, in a supercell of 60 atoms whose images lie 10.1 Å apart. There, at one mean-value k-point, away from Γ, VASP relaxed six defect structures with PBEsol, and then, with r²SCAN, the best at each charge that the defect held. A relaxation stops, often at its first step in the second functional, once it is predicted to gain under 4 meV more in the first or 8 meV in the second, and that gain is counted. One that runs out of steps may have up to 50 meV left. The size correction (after Kumagai and Oba) uses a static permittivity of 14.9 to 16.6 by axis. Of two sites it is on the one that is lowest at a charge of +2, by 0.10 eV in PBEsol. Its other charges were started only there, and on another site its levels may differ.", "VASP then ran HSE06 on three of the defect's structures and on the perfect cell, with the atoms held. Those are the states that were stable in r²SCAN or might become so, and the hybrid hasn't tested any other charge. The valence-band top is the perfect cell's highest level, moved by r²SCAN's step from its k-point to the true top, and the gap of 5.4 eV is HSE06's by our DFT code.", "As the Fermi level rises through the gap, the defect's charge goes from +2 to +1, then 0. (+2/+1) lies 3.00 eV above the valence-band top and 2.39 eV below the conduction-band bottom. (+1/0) lies 4.16 eV above the valence-band top and 1.22 eV below the conduction-band bottom. No negative state was found to be stable in the gap.", "Counting from the valence-band top, the study from r²SCAN's energies, in the same gap, has (+2/+1) at 2.94 eV; (+1/0) at 4.16 eV.", "At a charge of +2, its nearest Y (at first 2.30 Å away) moves about 0.25 Å outwards, and its 3 nearest La (at first 2.37 to 2.52 Å away) move about 0.2 Å outwards. At a charge of +1, with one unpaired electron and 78% of the atoms' spin on one Y and three La, its nearest Y (at first 2.30 Å away) moves about 0.15 Å outwards, and its 3 nearest La (at first 2.37 to 2.52 Å away) move about 0.15 Å outwards. At a charge of 0, its nearest Y (at first 2.30 Å away) moves about 0.1 Å outwards, and its 3 nearest La (at first 2.37 to 2.52 Å away) move about 0.1 Å outwards.", "Much of the conduction-band bottom lies on La, whose 4f levels r²SCAN misplaces, so the defect's levels are less sure than usual. No run was made at a negative charge, since the search stops where PBEsol shows no level of the defect's own for more electrons, so such a state isn't ruled out.", "HSE06 often makes so wide a gap too narrow, by a few tenths of an eV or, in the widest, by over 2 eV, so levels may lie further from one edge or both than is given, and one just inside the true gap may be missed.", "The remaining notes are on the crystal's structure and ground state.", "Learned potentials relaxed some other structures of this formula and put them higher, and DFT didn't calculate them, so one may still be lower."]}, "run_times": {"this_property": ["Our DFT code, r²SCAN single point (20 atoms, 32 k-points): 11 s on 4 vCPUs (Intel Xeon 6975P-C).", "Our DFT code, HSE06 single point with band energies (20 atoms, 3×3×3 k-mesh, bands at 1 k-point): 72 s on 16 vCPUs (AMD EPYC).", "Our DFT code, r²SCAN single point with band energies (20 atoms, 54 k-points, bands at 4 k-points): 6 s on 16 vCPUs (AMD EPYC).", "Our DFT code, r²SCAN DFPT Γ-point phonons, permittivity and Born charges with their ground state (20 atoms, 32 k-points, further k-points of its own for the field's response): 32 s on 16 vCPUs (AMD EPYC).", "pydefect, finite-size charge corrections, 8 runs: 2 to 3 s each on 4 vCPUs (AMD EPYC), summing to 21 s.", "Its runs, timed or not, include those on the perfect crystal, and the semilocal search for the defect's structures."]}}